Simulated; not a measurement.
{"formula": "K3NaPa2Se6", "space_group": "C2/m", "property": "magnetic ground state among collinear orders", "method": {"name": "r²SCAN+rVV10", "program": "dft", "known_error": "On compounds of Ce, Yb and the actinides in our tests, it told rightly whether a magnet has a net moment or is an antiferromagnet in 29 of 41, and gave moments to 30 of 43 that have no magnetic order. Its competing phases and elements may have used any of our builds. Put on one zero, their energies agreed within 0.13 meV per atom in nine of ten, but about one magnetic run in fifty ended in another state."}, "notes": ["The moments are spins alone, and a site's is that within a sphere whose radius is about 0.4 of its atom's shortest bond.", "The values with spin–orbit coupling rest on a further run, with no atom moved and the spins started along c. All the others leave it out.", "Few compounds of Pa have been made, so a missing competing phase is likelier than usual.", "A partly filled 5f shell has several states in r²SCAN, and a calculation can end in one that is up to 0.1 eV per atom above the lowest, with another gap and another ranking of the magnetic orders.", "The moments on protactinium are the spins alone, without the orbital moment, which opposes the spin and is usually as large or larger. The real moments on protactinium, and their order, may be quite different, or they may vanish.", "The fillings of the 5f orbitals in these states weren't compared, so some of the difference between them may not be a coupling of the spins.", "r²SCAN puts the filled 5f levels of protactinium too high and the empty ones too low, so the real gap may be much wider than r²SCAN's.", "With spin–orbit coupling a gap in r²SCAN+rVV10 is usually too narrow, so it needn't be nearer the real one than the gap without."], "caution": "Some of these results are doubtful; see the notes after them.", "structure": {"cell": {"a": 19.464, "b": 4.292, "c": 9.013, "beta": 107.08}, "sites": [["K", "2a", 0, 0, 0], ["K", "4i", 0.343, 0, 0.6698], ["Na", "2c", 0, 0, 0.5], ["Pa", "4i", 0.3383, 0, 0.1777], ["Se", "4i", 0.1687, 0, 0.616], ["Se", "4i", 0.1776, 0, 0.0557], ["Se", "4i", 0.4836, 0, 0.2549]], "relaxed_in": "r²SCAN+rVV10", "starting_structure": "a calculated one from the Alexandria database"}, "values": {"magnetic_order": "antiferromagnetic", "kind_of_order_is_decided_in_this_method": true, "net_moment_μB_per_formula_unit": 0.0, "site_moments_μB": {"Pa": [0.94, -0.94]}, "with_spin_orbit": {"sizes_of_spin_moments_μB": {"Pa": 0.86}}, "without_it_on_the_same_k_points": {"sizes_of_spin_moments_μB": {"Pa": 0.94}}, "list_of_orders": [{"order": "the ground state's order (spins opposed in all of the Pa–Pa pairs at 4.20 Å, none at 7.23 Å and none at 7.90 Å)", "energy_meV_per_magnetic_atom": -69}, {"order": "spins opposed in all of the Pa–Pa pairs at 4.20 Å, none at 7.23 Å and all at 7.90 Å", "energy_meV_per_magnetic_atom": -69}, {"order": "spins opposed in all of the Pa–Pa pairs at 4.20 Å, all at 7.23 Å and none at 7.90 Å", "energy_meV_per_magnetic_atom": -69}, {"order": "spins opposed in all of the Pa–Pa pairs at 4.20 Å, all at 7.23 Å and all at 7.90 Å", "energy_meV_per_magnetic_atom": -69}, {"order": "parallel spins", "energy_meV_per_magnetic_atom": 0}]}, "ground_state": {"method": "r²SCAN+rVV10", "program": "dft", "energy_above_hull_meV_per_atom": 34}, "notes_on_the_results": {"notes": ["By their coarse meshes of k-points, the list's energies can be several meV off.", "Spins are opposed in all of the Pa–Pa pairs at 4.29 Å and in half at 4.50 Å. The spins form (110) layers 1.4 to 2.8 Å apart, two up and two down.", "This is the lowest state found from 13 collinear starts. The list's distances and energies, per Pa, are from rougher runs with fewer k-points, on the structure relaxed from parallel spins. With the two compared states relaxed and with the full k-points, this state lies 90 meV per Pa below parallel spins. The list leaves out further states, from −0.2 up. In the list, the state at 0 is a metal.", "The ground state's band edges weren't searched for again with spin–orbit coupling, so its gap with that may be too wide."]}}